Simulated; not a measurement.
{"formula": "RhCu2Zn4", "space_group": "Cmmm", "property": "relaxed structure and formation energy", "method": {"name": "r²SCAN", "program": "dft", "known_error": "On alloys and other crystals with few anions or none in our tests, it missed measured formation enthalpies by 0.05 eV per atom and volumes by 1.5% on average. Its competing phases and elements may have used any of our builds. Put on one zero, their energies agreed within 0.13 meV per atom in nine of ten, but about one magnetic run in fifty ended in another state."}, "notes": ["A learned potential took the relaxation's first steps, and DFT finished it. No distortion of lower symmetry was looked for, except any that an order of spins or orbitals brings, so the crystal may be unstable against one.", "The hull is built from a list of measured and predicted phases of these elements, in the same method. Most of those were relaxed by a learned potential and then loosely by DFT, which in a few left the potential's cell as it was.", "In our tests the cohesive energies of 22 transition metals missed by 0.4 eV per atom on average, and a compound carries its elements' errors in proportion.", "The states at the Fermi level are averaged over about 0.1 eV.", "A label such as Zn1 counts that element's sites, in the structure's order.", "The formation energy is relative to fcc Rh, fcc Cu and hcp Zn.", "Our list of phases has no other structure of this formula, so none was compared."], "structure": {"cell": {"a": 6.041, "b": 8.128, "c": 3.986}, "sites": [["Rh", "2a", 0, 0, 0], ["Cu", "4j", 0, 0.2257, 0.5], ["Zn", "4e", 0.25, 0.25, 0], ["Zn", "4h", 0.2881, 0, 0.5]], "relaxed_in": "r²SCAN", "before_relaxation": {"source": "a calculated one from the Alexandria database", "space_group": "Cmmm", "cell": {"a": 6.09, "b": 8.294, "c": 4.055}, "sites": [["Rh", "2a", 0, 0, 0], ["Cu", "4j", 0, 0.2247, 0.5], ["Zn", "4e", 0.25, 0.25, 0], ["Zn", "4h", 0.2886, 0, 0.5]]}}, "values": {"formation_energy_eV_per_atom": -0.182, "energy_above_hull_meV_per_atom": 80, "cohesive_energy_eV_per_atom": 2.91, "band_gap_eV": 0.0, "states_at_fermi_level_per_eV_per_atom": 0.35, "unenhanced_sommerfeld_coefficient_mJ_per_K2_per_mol_of_atoms": 0.81, "density_g_per_cm3": 8.34, "volume_Å3_per_atom": 13.98, "magnetic_order": "none", "dimensions_of_bonding": 3, "is_polar": false, "nearest_neighbours_Å": {"Cu–Zn": 2.51, "Rh–Zn": 2.53}, "neighbours": {"Rh": "8 Zn (4 at 2.53 and 4 at 2.65 Å) and 4 Cu at 2.71 Å [cuboctahedron]", "Cu": "8 Zn (4 at 2.51, 2 at 2.53 and 2 at 2.57 Å) and 2 Rh at 2.71 Å", "Zn1": "4 Cu at 2.51 Å, 2 Rh at 2.53 Å and 6 Zn (4 at 2.86 and 2 at 3.02 Å)", "Zn2": "4 Cu (2 at 2.53 and 2 at 2.57 Å), 5 Zn (1 at 2.56 and 4 at 2.86 Å) and 2 Rh at 2.65 Å"}, "shortest_distances_of_other_pairs_Å": {"Cu–Cu": 3.05, "Rh–Rh": 3.99}, "lowest_mixture_of_other_formulas": [{"formula": "RhCuZn2", "space_group": "P4/mmm", "share_of_atoms": 0.483, "formation_energy_eV_per_atom": -0.36, "structure_is_from": "OQMD"}, {"formula": "Cu5Zn8", "space_group": "I-43m", "share_of_atoms": 0.429, "formation_energy_eV_per_atom": -0.126, "structure_is_from": "the Materials Project"}, {"formula": "RhZn3", "space_group": "I4/mmm", "share_of_atoms": 0.088, "formation_energy_eV_per_atom": -0.386, "structure_is_from": "Alexandria"}], "energy_above_that_mixture_meV_per_atom": 80}, "notes_on_the_results": {"notes": ["No lower state came from starting with parallel or opposed spins."]}, "run_times": {"relaxation_and_ground_state": ["The learned potential PET-MAD, first guess at the structure, which DFT may not use (7 atoms): 11 s on 4 vCPUs (AMD EPYC).", "r²SCAN single point, 11 runs: from 7 s (7 atoms, 90 k-points, spin-polarised) to 27 s (14 atoms, 144 k-points, spin-polarised, light settings) on 4 vCPUs (AMD EPYC), summing to 2.6 min.", "r²SCAN single point (14 atoms, 180 k-points, spin-polarised, light settings): 13 s on 16 vCPUs (AMD EPYC).", "r²SCAN relaxation (7 atoms, 360 k-points, 6 steps): 23 s on 4 vCPUs (AMD EPYC).", "r²SCAN relaxation (7 atoms, 864 k-points, 5 steps): 11 s on 16 vCPUs (AMD EPYC).", "r²SCAN single point with band energies (7 atoms, 480 k-points, bands at 352 k-points): 10 s on 16 vCPUs (AMD EPYC).", "Together these used 22 vCPU-minutes."]}}